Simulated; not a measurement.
{"formula": "Li2AgVSe4", "space_group": "I-4", "property": "spin–orbit splittings at the band edges", "method": {"name": "r²SCAN with spin–orbit coupling", "program": "dft", "known_error": "In our tests on 11 semiconductors with no atom heavier than tellurium, r²SCAN's split-off energies were typically 5% under the measured ones (in Carrier and Wei, arXiv:cond-mat/0403409), while its gaps are usually too narrow, and its spin splittings have had only one test against measurement (Sakano et al., arXiv:1205.3005)."}, "notes": ["The bands, and so the gap, were made self-consistent with spin–orbit coupling, with no atom moved.", "Coordinates of k are in the reciprocal axes of the conventional cell.", "The remaining notes are on the crystal's structure and ground state.", "r²SCAN puts Cu's and Ag's filled d levels too high, so such a compound's gap is typically 0.6 to 1.1 eV too narrow, and can close."], "caution": "Some of these results are doubtful; see the notes after them.", "values": {"r²SCAN_gap_without_the_coupling_eV": 0.78, "r²SCAN_gap_with_the_coupling_eV": 0.76, "valence_top_at": "near k = (0.48, 0.48, 0)", "conduction_bottom_at": "zone-boundary point k = (0, 0, 1)", "valence_spin_splitting_meV": 18, "valence_spin_splitting_coefficient_α_eV_Å": 0.29, "conduction_spin_splitting_meV": 0, "conduction_spin_splitting_coefficient_α_eV_Å": "under 0.05"}, "structure": {"cell": {"a": 5.871, "c": 11.321}, "sites": [["Li", "2a", 0, 0, 0], ["Li", "2c", 0, 0.5, 0.25], ["Ag", "2b", 0, 0, 0.5], ["V", "2d", 0, 0.5, 0.75], ["Se", "8g", 0.2204, 0.2672, 0.8644]], "relaxed_in": "r²SCAN", "starting_structure": "a calculated one from the Alexandria database"}, "ground_state": {"method": "r²SCAN", "program": "dft", "energy_above_hull_meV_per_atom": 43, "magnetic_order": "none"}, "notes_on_the_results": {"notes": ["r²SCAN's gap with the coupling, 0.76 eV, is well under HSE06's with spin–orbit coupling, 1.35, which can make the spin splittings many times too large.", "Without the coupling, neither edge is a threefold level that lies clear of the other bands, so no split-off energy is given.", "Spins at the valence edge: the band's two branches lie 18 meV apart. The edge lies 0.031 Å⁻¹ from the zone-boundary point k = (0.5, 0.5, 0), where time reversal makes them meet, and 4.1 meV higher than the band there. Near that point they part by 2αk, with a linear coefficient α of 0.29 eV Å along [1 1 0] and next to nothing across it. The spins keep mostly to one axis, roughly along [1 −1 0]. Their component along it makes up 100% of their squared length, with each direction of k weighted by its splitting squared. The points that are equivalent to it, or nearly, have other axes, and over them all the share is 50%. Rashba's pattern makes up 46% of the spins' squared length, with the same weights.", "Spins at the conduction edge: the band's two branches lie within 1 meV of each other. Near the zone-boundary point k = (0, 0, 1) they have no splitting that is linear in k, or one with a coefficient under 0.05 eV Å. The fit gives about 0.027, which is too small to be resolved here."]}, "run_times": {"this_property": ["r²SCAN+SOC single point with band energies (8 atoms, 75 k-points, with a search for the band edges over many further k-points): 20 s on 16 vCPUs (AMD EPYC)."]}}